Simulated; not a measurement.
{"formula": "Ni4GeSi", "space_group": "Pnma", "property": "optical response and colour of a metal", "method": {"name": "r²SCAN", "program": "dft", "known_error": "In our tests on 21 metals, its reflectance near 633 nm missed the measured one by 4 percentage points in the median, but by 19 to 28 in copper, TiN and AuAl₂, and in an earlier test by 38 in VN."}, "notes": ["The spectrum is that of independent particles, without local fields or spin–orbit coupling. The free electrons' damping isn't calculated, but taken as 0.1 eV. The transitions between bands are smeared by 0.1 eV, and their lifetimes, which would smooth peaks and dips, are left out.", "A reflectance is a flat surface's at normal incidence, and the colour is that of its mirror reflection in daylight. They and ε are means over polarisations. The film is free-standing and has that mean ε, and the sunlight is AM1.5G. The sphere is far smaller than the wavelength, and a value for a range is a mean over photon energy.", "The lowest plasmon is taken as the first energy at which ε₁ rises through zero with an ε₂ under 2, or under 5 if that zero is sharp. The strongest peak of energy loss can lie far higher. Over 8 eV ε₁ often grazes zero, so the plasmon can be many eV wide, and another zero could have counted. Its energy hasn't been tested against measurement."], "values": {"unscreened_plasma_energy_of_free_electrons_eV": 2.95, "least_unscreened_plasma_energy_over_polarisations_eV": 2.71, "polarisation_of_plasmon_and_onset": "along b", "lowest_plasmon_eV": 19.33, "interband_onset_eV": null, "reflectance_percent": {"450 nm": 51, "550 nm": 55, "633 nm": 56, "650 nm": 57}, "permittivity_at_633_nm": {"ε1": -0.92, "ε2": 23}, "interband_ε2": {"0.5 eV": 31, "0.75 eV": 37, "1 eV": 33, "1.25 eV": 33, "1.5 eV": 33, "2 eV": 22, "3 eV": 12, "5 eV": 10}, "plasmonic_quality_−ε1/ε2_at_633_nm": 0.04, "colour_CIELAB": {"L*": 79, "a*": 0, "b*": 4, "C*": 4}, "sunlight_absorbed_by_an_opaque_piece_percent": 44, "daylight_through_a_10_nm_film_percent": 22, "width_of_hyperbolic_range_eV": 0.0, "absorption_of_a_small_sphere_in_water_um2_per_um3": {"400 to 700 nm": 16, "700 to 1350 nm": 4.0}, "mean_interband_ε2_from_800_to_2500_nm": 34}, "structure": {"cell": {"a": 6.077, "b": 3.227, "c": 14.033}, "sites": [["Ni", "4c", 0.0062, 0.25, 0.0662], ["Ni", "4c", 0.0605, 0.25, 0.7921], ["Ni", "4c", 0.1352, 0.25, 0.5516], ["Ni", "4c", 0.119, 0.25, 0.3445], ["Ge", "4c", 0.2501, 0.25, 0.1887], ["Si", "4c", 0.2529, 0.25, 0.9413]], "relaxed_in": "r²SCAN", "starting_structure": "a calculated one from the Alexandria database"}, "ground_state": {"method": "r²SCAN", "program": "dft", "energy_above_hull_meV_per_atom": 9, "magnetic_order": "none"}, "notes_on_the_results": {"notes": ["The free electrons' plasma energy is 2.95 eV (2.7 along a, 3.2 along b and 3.0 along c). The plasmon is given for light polarised along b, where the crystal conducts best. That polarisation's ε₁ first rises through zero at 0.70 eV, but with an ε₂ of 25 that is too damped to count as a plasmon. The lowest zero that is sharp, or has little loss, is the plasmon at 19.33 eV.", "For light polarised along b, the ε₂ of the transitions between bands is already over 1 at 0.3 eV, the lowest energy that is looked at, so no onset is given. A clear window, in which it stays under 1 just above the plasmon, is looked for only where the plasmon lies under 5 eV.", "At 633 nm, by axis, ε is 0.27 + 22i along a, −0.89 + 20i along b and −2.1 + 27i along c. Depending on the polarisation, it reflects 55% along a, 54% along b and 60% along c, a contrast of 5 points by the unrounded values.", "The absorption of a small sphere of it in water has no strong, clear peak between 0.5 and 5 eV, but rises to 42 μm² per μm³ by 5 eV. The sphere's plasmon needs ε₁ near −3.5 and a small ε₂.", "From 1.94 eV to 2.27 eV, ε₁ is negative for one polarisation and positive for another, and that is the widest of several such stretches. But to count as hyperbolic it has to be larger in size than ε₂ in both, and no such range is 0.05 eV wide. Within that stretch it comes nearest at 2.04 eV, where ε is 0.98 + 21i along a, 0.04 + 19i along b and −3.0 + 24i along c."]}, "run_times": {"this_property": ["r²SCAN single point with independent-particle optics (24 atoms, 252 k-points, 126-point k-mesh for the optics, 352 bands, k·p interpolation between the k-points): 2.4 min on 16 vCPUs (Intel Xeon)."]}}